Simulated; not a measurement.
{"formula": "Bi2CdS4", "space_group": "C2/m", "property": "relaxed structure and ground state", "method": {"name": "PBE", "program": "dft", "in_general": "The crystal is relaxed with density functional theory in a plane-wave PAW code, using PBE, a GGA functional, with spin. DFT starts from a learned potential's guess (PET-MAD or PET-OMat) where that lies near the starting structure, and from the starting structure too where the guess goes far. A few collinear magnetic orders are tried wherever a moment survives, and the relaxation keeps the starting symmetry unless such an order lowers it. All this is at 0 K, for perfectly ordered crystals, without zero-point energy, spin–orbit coupling, a Hubbard U or long-range dispersion forces.", "caveats": ["Spin–orbit coupling, which is left out, may narrow or close this gap. In our tests on 266 insulators with bismuth, pooled over methods from PBE and r²SCAN to hybrids and G₀W₀, it took 0.45 eV off the gap in the median, and up to 1.7."]}, "structure": {"cell": {"a": 13.307, "b": 4.029, "c": 14.954, "beta": 116.06}, "sites": [["Bi", "4i", 0.2183, 0, 0.3697], ["Bi", "4i", 0.3483, 0, 0.1368], ["Cd", "2a", 0, 0, 0], ["Cd", "2c", 0, 0, 0.5], ["S", "4i", 0.0025, 0, 0.1729], ["S", "4i", 0.1725, 0, 0.6779], ["S", "4i", 0.3335, 0, 0.9557], ["S", "4i", 0.3879, 0, 0.5529]], "relaxed_in": "PBE", "starting_structure": "a calculated one from the Open Quantum Materials Database", "before_relaxation": {"space_group": "C2/m", "cell": {"a": 13.383, "b": 4.022, "c": 14.665, "beta": 116.51}, "sites": [["Bi", "4i", 0.2178, 0, 0.3686], ["Bi", "4i", 0.3482, 0, 0.1395], ["Cd", "2a", 0, 0, 0], ["Cd", "2c", 0, 0, 0.5], ["S", "4i", 0.0026, 0, 0.1753], ["S", "4i", 0.1722, 0, 0.6798], ["S", "4i", 0.332, 0, 0.9537], ["S", "4i", 0.389, 0, 0.5576]]}}, "values": {"volume_Å3_per_atom": 25.72, "density_g_per_cm3": 6.07, "formation_energy_eV_per_atom": -0.434, "band_gap_eV": 1.44, "least_direct_gap_eV": 1.55, "magnetic_order": "none"}, "notes_on_the_results": {"notes": ["Relaxed Bi₂CdS₄: space group C2/m, 14 atoms in the primitive cell, 25.72 Å³ per atom, 6.07 g/cm³", "Neighbours: Bi1 has 6 S at 2.68 to 3.08 Å [BiS₆ octahedron, uneven bonds, angles 85 to 97°]. Bi2 has 5 S (1 at 2.63, 2 at 2.75 and 2 at 2.98 Å) [2 more S at 3.53 Å]. Cd1 and Cd2 have 6 S at 2.57 to 2.85 Å [CdS₆ octahedron, uneven bonds, angles 84 to 96°]. S1 has 1 Cd at 2.57 Å and 3 Bi (2 at 2.75 and 1 at 3.08 Å). S2 has 1 Cd at 2.64 Å and 2 Bi at 2.75 Å. S3 has 3 Bi (1 at 2.63 and 2 at 2.98 Å) and 2 Cd at 2.85 Å. S4 has 3 Bi (1 at 2.68 and 2 at 2.97 Å) and 2 Cd at 2.82 Å. The shortest Bi–Cd distance is 3.94 Å.", "Formation energy: −0.434 eV per atom, from rhombohedral Bi (space group R-3m), hcp Cd (space group P6_3/mmc) and orthorhombic S₈ (space group Fddd).", "Magnetism: no moments survive from a start with parallel spins.", "Band gap (PBE): 1.44 eV, indirect, from a point near k = (0, 0.2, 0) to a point near k = (0.69, 0, 0.02). The least direct gap is 1.55 eV, at a point near k = (0.67, 0, 0). Spin–orbit coupling, which is left out, may narrow or close this gap. In our tests on 266 insulators with bismuth, pooled over methods from PBE and r²SCAN to hybrids and G₀W₀, it took 0.45 eV off the gap in the median, and up to 1.7. Here k is in the reciprocal axes of the conventional cell."]}, "run_times": {"this_calculation": ["The learned potential PET-MAD, first guess at the structure, which DFT may not use (14 atoms): 14 s on 4 vCPUs (AMD EPYC).", "PBE single point (14 atoms, 36 k-points, spin-polarised): 8 s on 4 vCPUs (AMD EPYC).", "PBE relaxation (14 atoms, 36 k-points, 9 steps): 27 s on 4 vCPUs (Intel Xeon).", "PBE relaxation (14 atoms, 135 k-points, 2 steps): 6 s on 16 vCPUs (AMD EPYC).", "PBE single point with band energies (14 atoms, 36 k-points, bands at 75 k-points): 9 s on 16 vCPUs (AMD EPYC).", "PBE single point with band energies (14 atoms, 36 k-points, bands at 20 k-points): 6 s on 4 vCPUs (AMD EPYC).", "Together these used 7.7 vCPU-minutes."]}}